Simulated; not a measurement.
{"formula": "Mn4GeS8", "space_group": "F222", "property": "band gap and magnetic moments under pressure", "method": {"name": "r²SCAN, from cells of slightly less and more volume with the shape and atoms relaxed, at 0 K", "program": "dft", "known_error": "In our tests of r²SCAN on nine mostly stiff crystals without moments, the gap's dE/d ln V was on average 1.0 eV from the measured one and its dE/dP 7 meV per GPa, though a soft crystal's error per GPa can be many times that, and those tests say nothing of a magnet's slopes."}, "notes": ["The remaining notes are on the crystal's structure and ground state.", "r²SCAN can choose the wrong magnetic order, or give one to a crystal that really has none."], "caution": "The crystal's structure or ground state is in some doubt; see the notes after the results.", "structure": {"cell": {"a": 9.42, "b": 9.617, "c": 11.587}, "sites": [["Mn", "16k", 0.1182, 0.1212, 0.4093], ["Ge", "4a", 0, 0, 0], ["S", "16k", 0.1193, 0.1158, 0.6203], ["S", "16k", 0.1301, 0.1302, 0.1239]], "relaxed_in": "r²SCAN", "starting_structure": "a calculated one, made by putting other elements into a structure from the Materials Project or the Crystallography Open Database and relaxing it with the learned potential PET-OMat"}, "values": {"gap_slope_with_pressure_meV_per_GPa": null, "gap_slope_with_log_volume_eV": 2.82, "least_direct_gap_slope_with_log_volume_eV": 1.85, "log_moment_slope_with_log_volume": 0.11, "hydrostatic_bulk_modulus_GPa": null}, "ground_state": {"method": "r²SCAN", "program": "dft", "energy_above_hull_meV_per_atom": 67, "band_gap_eV": 0.26, "magnetic_order": "antiferromagnetic"}, "notes_on_the_results": {"notes": ["With 1% less and more volume (steps of 0.01 in ln V), and the shape and atoms relaxed, in the same magnetic order, the pressure changes by +0.18 and −0.16 GPa, which is a bulk modulus of 16.7 GPa. Each 1% of volume changes a by 0.02%, b by 0.05% and c by 0.93%. Since layers, chains and molecules are too easily squeezed without dispersion forces, that modulus can't be trusted, and nor can a slope per GPa, so neither counts as a result.", "The r²SCAN gap changes by −28 meV when squeezed and by +28 meV when stretched, so dE/d ln V is 2.82 eV and dE/dP is −169.6 meV per GPa.", "The least direct gap changes by −19 meV when squeezed and by +18 meV when stretched, so its dE/d ln V is 1.85 eV and its dE/dP is −111.3 meV per GPa.", "The integral of the spin density's size, which is 1.27 μB per atom, changes by −0.12% when squeezed and by +0.11% when stretched, so d ln m/d ln V is 0.11.", "The remaining notes are on the crystal's structure and ground state.", "The crystal's relaxation began in space group F-43m with 13 atoms in the primitive cell, and didn't keep that symmetry.", "Against the structure on which the magnetic orders were first compared, the lowest one's relaxation strains the crystal by up to 15.0% and shifts atoms by up to 0.25 Å.", "Calculated moments can open a gap as narrow as this crystal's in one that is really a metal, as r²SCAN's do in TaSe₂, though a real gap may also be wider."]}, "run_times": {"this_property": ["r²SCAN relaxation in a fixed cell, 8 runs (26 atoms, 72 k-points, spin-polarised): from 41 s (1 step) to 1.9 min (5 steps) on 16 vCPUs (AMD EPYC), summing to 9.6 min.", "r²SCAN single point, 3 runs (13 atoms, 144 k-points, spin-polarised): 13 to 16 s each on 16 vCPUs (AMD EPYC), summing to 43 s.", "r²SCAN single point with band energies, 3 runs (13 atoms, 144 k-points, spin-polarised): from 35 s (bands at 151 k-points) to 47 s (bands at 150 k-points) on 16 vCPUs (AMD EPYC), summing to 2.0 min.", "Together these used 3.3 vCPU-hours."]}}